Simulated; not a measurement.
{"formula": "YMg2Cu2", "space_group": "P2_1/m", "property": "orbital make-up of the electronic states", "method": {"name": "r²SCAN, with Löwdin's projections of the states", "program": "our DFT code", "known_error": "In our tests on 61 crystals, our DFT code and VASP agreed within 0.05 eV on a centre and 1 point on a share nine times in ten, but another choice of orbitals often changes a share by 10 to 60% of itself, and typically moves a centre by 0.1 eV, or by 0.3 for an early metal's d and 0.7 for a metal's p."}, "notes": ["Our DFT code projects the states on free atoms' orbitals, made orthogonal by Löwdin's method, and our own script averages over energy, so counts and shares are approximate.", "A shell's centre is the mean energy of the middle 80% of its filled states, over all its element's atoms, and its marks are the means around their 10% and 90% points. Its count includes its share of the bonds, so a formally empty shell has one too.", "Energies are from the Fermi level, and states are counted down to −12 eV, or −17 for Y 4d. A shell may have gaps between its marks, so its centre is a mean and needn't be a level. Weight in a distant band can pull a mark far out, and the centre too.", "Densities of states are of both spins, and are converged to about 5%, except beside narrow peaks and in dips. Those at the Fermi level are averaged over about 0.1 eV, so beside a steep edge they take in its tail.", "The d shell of Y is wide enough to take in part of the neighbours' states, so its weight in the filled states and at the Fermi level can be too high."], "caution": "Some of these results are doubtful; see the notes after them.", "structure": {"cell": {"a": 5.175, "b": 4.557, "c": 8.704, "beta": 106.07}, "sites": [["Y", "2e", 0.2197, 0.25, 0.2599], ["Mg", "2e", 0.2095, 0.25, 0.6364], ["Mg", "2e", 0.6438, 0.25, 0.9904], ["Cu", "2e", 0.0881, 0.25, 0.9161], ["Cu", "2e", 0.6533, 0.25, 0.5349]], "relaxed_in": "r²SCAN", "starting_structure": "a calculated one from the Alexandria database"}, "values": {"filled_shells": {"Y 4d": {"electrons_per_atom": 2.6, "centre_eV": -1.89, "lower_mark_eV": -4.2, "upper_mark_eV": -0.2}, "Cu 3d": {"electrons_per_atom": 9.8, "centre_eV": -3.19, "lower_mark_eV": -3.7, "upper_mark_eV": -2.6}}, "states_at_the_fermi_level_per_eV_per_atom": 0.47, "mean_states_per_eV_per_atom_in_ranges_from_the_fermi_level": {"−1.5 to 0 eV": 0.46, "−0.3 to 0 eV": 0.56, "0 to 0.3 eV": 0.43, "0 to 1.5 eV": 0.4}, "shares_at_the_fermi_level_percent": {"Y 4d": 38, "Cu 3d": 5, "the rest": 57}, "states_at_the_fermi_level_per_eV_per_atom_of_its_element": {"Y 4d": 0.89, "Cu 3d": 0.06}}, "ground_state": {"method": "r²SCAN", "program": "our DFT code", "energy_above_hull_meV_per_atom": 69, "magnetic_order": "none"}, "notes_on_the_results": {"notes": ["Within 1.5 eV of the Fermi level the density of states, per eV and atom and averaged over about 0.1 eV, is highest (0.63) at −0.30 eV. Within 1.5 eV of the Fermi level it is lowest (0.35) at +0.45 eV.", "The rest of the states lies in shells that aren't named, such as most elements' outer s, or in no orbital, as between the atoms. At the Fermi level it is so large that the named shells are a poor description. Most metals' empty p shells aren't projected on, so their neighbours' counts and shares take in part of that weight."]}, "run_times": {"this_property": ["Our DFT code, r²SCAN single point with density of states (10 atoms, 280 k-points, 1,560-point k-mesh for the density of states): 74 s on 16 vCPUs (Intel Xeon)."]}}